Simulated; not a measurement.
{"formula": "Ga4SbAs3", "space_group": "P-43m", "property": "barrier to an ion's migration", "of": {"ion": "Ga", "charge": 3, "mechanism": "interstitial", "path": "the easiest"}, "method": {"name": "r²SCAN+rVV10 in a supercell, on paths from nudged elastic bands in the learned potential PET-MAD", "program": "The DFT code, with UPET 0.3.1 and ASE 3.30 for the paths", "known_error": "For insulators' own interstitials we have compared only four barriers with measurements, and plain r²SCAN was 0.2 to 0.4 eV too low for F in three fluorites, and 0.06 for Ag in AgBr."}, "notes": ["The values leave out spin–orbit coupling.", "The remaining notes are on the crystal's structure and ground state.", "The ground state's two gaps alone don't show whether spin–orbit coupling has inverted the bands.", "With spin–orbit coupling a gap in r²SCAN+rVV10 is usually too narrow, unless the bands are inverted, so it needn't be nearer the real one than the gap without."], "caution": "Some of these results are doubtful; see the notes after them.", "structure": {"cell": {"a": 5.764}, "sites": [["Ga", "4e", 0.2584, 0.2584, 0.2584], ["Sb", "1a", 0, 0, 0], ["As", "3c", 0, 0.5, 0.5]], "relaxed_in": "r²SCAN+rVV10", "starting_structure": "an ordered model of a disordered alloy, made by putting other elements into a structure from the Materials Project or the Crystallography Open Database and relaxing it with the learned potential PET-OMat"}, "values": {"barrier_eV": null}, "ground_state": {"method": "r²SCAN+rVV10", "program": "dft", "energy_above_hull_meV_per_atom": 29, "magnetic_order": "none"}, "notes_on_the_results": {"notes": ["No barrier is given, since with the charge of Ga as a simple ion, the supercell of one of the interstitial's forms has no gap left, so either that isn't its charge or the supercell is too small.", "The search ran in the learned potential PET-MAD, in a supercell of 64 atoms that repeats every 11.5 Å, with the crystal's lattice held. The interstitial is made by adding Ga³⁺, against a uniform background charge. A real interstitial may take a lower charge than that.", "As the potential relaxes it in this supercell, without DFT, the interstitial can rest in several forms. Form A is at (0.00, 0.00, 0.50), with 4 Ga at 2.66 Å, 4 As at 2.90 to 2.94 Å and 2 Sb at 2.98 Å. Form B, which is 0.21 eV higher, is at (0.26, 0.26, 0.74), with 3 As at 2.55 Å and 1 Sb at 2.67 Å. Form C, which is 0.27 eV higher, is at (0.50, 0.50, 0.50), with 4 Ga at 2.56 Å and 6 As at 2.94 to 2.97 Å.", "Energies are counted from the interstitial's lowest form, and the potential's values, in the same supercell, are in brackets. Those, and the lengths of the hops, come from structures that the potential relaxed and DFT didn't. The interstitial's hop calculated in r²SCAN+rVV10 is one from form A to form B, of 2.49 Å along ⟨111⟩, with its saddle at 0.46 eV (0.85).", "The potential's own energies, on structures that it relaxed and DFT didn't, give 0.85 eV in this supercell. Taken as they stand, DFT's give a path in all three directions at 0.47 eV. That figure fails a check, so it may be far off, and doesn't count as a value.", "In the supercell the potential has 0.85 eV for the saddle that limits its own easiest path, and on the same structures, with no atom moved, a second potential, PET-OMat, has 1.09 eV.", "The remaining notes are on the crystal's structure and ground state.", "In r²SCAN+rVV10, a gap as narrow as this crystal's is often half the real one, or less."]}, "run_times": {"this_property": ["The learned potential PET-MAD, relaxations and nudged elastic bands for an interstitial's hops (65 atoms, at least 4 paths, minima and saddles relaxed again with 257 atoms): 70 s on 16 vCPUs (Intel Xeon).", "The learned potential PET-MAD, finite-difference Hessian to precondition DFT's steps, 2 runs (65 atoms): 49 to 61 s each on 4 vCPUs.", "r²SCAN+rVV10 single point, 5 runs (65 atoms, 4 k-points, charged cell): 16 to 23 s each on 16 vCPUs (AMD EPYC), summing to 95 s.", "Together these used 51 vCPU-minutes."]}}